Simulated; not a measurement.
{"formula": "LaP7", "space_group": "P2_1/c", "property": "refractive index and optical absorption", "method": {"name": "r²SCAN by independent particles, moved to HSE06's gap, without excitons, local fields, phonons or spin–orbit coupling", "program": "dft", "known_error": "In our tests on 54 crystals with direct gaps over 1.2 eV, it missed the refractive index measured below the gap by 3% on average, while Abbe numbers were about a quarter too high, and absorption near the edge was often only half the measured."}, "notes": ["r²SCAN misplaces the f levels of La, so the transitions from or to them are unreliable.", "The onsets share the error of HSE06's gap. In our tests on 150 semiconductors to which it gave 1 to 4 eV, HSE06 missed the measured gap by 0.3 eV on average, and was up to about 1 eV too narrow in ionic ones.", "Coordinates of k are in the reciprocal axes of the conventional cell."], "caution": "Some of these results are doubtful; see the notes after them.", "structure": {"cell": {"a": 7.047, "b": 11.763, "c": 10.342, "beta": 129.55}, "sites": [["La", "4e", 0.1136, 0.1511, 0.2159], ["P", "4e", 0.1629, 0.0113, 0.5089], ["P", "4e", 0.2682, 0.6002, 0.6802], ["P", "4e", 0.2874, 0.7195, 0.2493], ["P", "4e", 0.2966, 0.6613, 0.0493], ["P", "4e", 0.3146, 0.0353, 0.9094], ["P", "4e", 0.3163, 0.189, 0.0286], ["P", "4e", 0.3621, 0.1136, 0.7375]], "relaxed_in": "r²SCAN", "starting_structure": "a calculated one from the Materials Project"}, "values": {"refractive_index_at_long_wavelengths": 3.44, "electronic_permittivity": 11.8, "refractive_index_at_589_nm": 4.12, "refractive_index_at_589_nm_by_polarisation": {"at 21° from a": 3.86, "at 19° from c": 4.22, "along b": 4.25}, "birefringence_at_long_wavelengths": 0.121, "birefringence_at_589_nm": 0.388, "abbe_number": null, "onset_of_direct_absorption_at_1_per_μm_eV": 1.66, "onset_above_band_gap_eV": 0.23, "onset_of_direct_absorption_at_10_per_μm_eV": 2.25, "direct_absorption_at_589_nm_per_μm": 4.1, "efficiency_of_an_ideal_solar_cell_0.5_μm_thick_by_direct_absorption_percent": 24.9}, "ground_state": {"method": "r²SCAN", "program": "dft", "energy_above_hull_meV_per_atom": 0, "magnetic_order": "none"}, "notes_on_the_results": {"notes": ["Every transition is moved up by 0.41 eV, which makes the least direct gap 1.58 eV, as in HSE06. The band gap in HSE06 is 1.44 eV, and without phonons nothing is absorbed between the two.", "The transition across r²SCAN's least direct gap, at a point near k = (0.44, 0.07, 0.04), is weak: its Kane energy 2|p|²/m is 0.05 eV, as a mean over polarisations. The first transition at that point whose mean Kane energy is 1 eV or more lies 0.85 eV higher.", "Some polarisation reaches 1 per μm at 1.61 eV, and at 1.73 eV all of them do, a spread of 0.12 eV. The first polarisation lies at 56° from c and the last along b, 90° apart.", "Up to 9 eV, the mean ε₂, smoothed, has a peak of 16 at 5.1 eV.", "Light of 589 nm lies above the direct gap, so the index there is the real part of a complex one, which we haven't tested and which can change fast with the wavelength. The mean index rises by 0.3500 from 656 to 486 nm, for an Abbe number of 8.9, which doesn't count, since the crystal absorbs at or near those wavelengths.", "Sunlight (AM1.5G) offers 31.4 mA/cm² above the band gap of 1.44 eV, of which a film 500 nm thick on a mirror, with no reflection at its front, absorbs 23.9 by direct transitions. With only the radiative loss of a perfect absorber with that gap, a film's efficiency would be 24.9%.", "The remaining notes are on the crystal's structure and ground state.", "At its size, the gap in r²SCAN is typically 20 to 40% too narrow, by our tests, and can be under half the real one."]}, "run_times": {"this_property": ["HSE06 single point with band energies (32 atoms, 24 k-points, bands at 3 k-points): 39 s on 32 vCPUs (AMD EPYC).", "r²SCAN single point with independent-particle optics, 2 runs (32 atoms, 24 k-points): 19 s (1 k-point for the optics, 93 empty bands) and 14 min (174 empty bands) on 16 vCPUs (AMD EPYC).", "Together these used 4.1 vCPU-hours."]}}